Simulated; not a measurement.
{"formula": "SrHgZn2F8", "space_group": "I-4", "property": "relaxed structure and formation energy", "method": {"name": "r²SCAN", "program": "dft", "known_error": "On oxides and halides in our tests, it missed measured formation enthalpies by 0.07 eV per atom and volumes by 1% on average. Its competing phases and elements may have used any of our builds. Put on one zero, their energies agreed within 0.13 meV per atom in nine of ten, but about one magnetic run in fifty ended in another state."}, "notes": ["A learned potential took the relaxation's first steps, and DFT finished it. No distortion of lower symmetry was looked for, except any that an order of spins or orbitals brings, so the crystal may be unstable against one.", "The values with spin–orbit coupling rest on a further run, with no atom moved. All the others leave it out.", "The hull is built from a list of measured and predicted phases of these elements, in the same method. Most of those were relaxed by a learned potential and then loosely by DFT, which in a few left the potential's cell as it was.", "A label such as Zn1 counts that element's sites, in the structure's order.", "Our list of phases has no other structure of this formula, so none was compared.", "The gap of a halide in r²SCAN is typically 25 to 35% too narrow, by our tests.", "With spin–orbit coupling a gap in r²SCAN is usually too narrow, so it needn't be nearer the real one than the gap without."], "structure": {"cell": {"a": 5.381, "c": 11.344}, "sites": [["Sr", "2a", 0, 0, 0], ["Hg", "2c", 0, 0.5, 0.25], ["Zn", "2b", 0, 0, 0.5], ["Zn", "2d", 0, 0.5, 0.75], ["F", "8g", 0.1678, 0.2528, 0.4103], ["F", "8g", 0.1796, 0.7505, 0.8359]], "relaxed_in": "r²SCAN", "before_relaxation": {"source": "a calculated one from the Alexandria database", "space_group": "I-4", "cell": {"a": 5.475, "c": 11.598}, "sites": [["Sr", "2a", 0, 0, 0], ["Hg", "2c", 0, 0.5, 0.25], ["Zn", "2b", 0, 0, 0.5], ["Zn", "2d", 0, 0.5, 0.75], ["F", "8g", 0.1662, 0.256, 0.4131], ["F", "8g", 0.1763, 0.7555, 0.8344]]}}, "values": {"formation_energy_eV_per_atom": -2.732, "energy_above_hull_meV_per_atom": 27, "cohesive_energy_eV_per_atom": 3.75, "band_gap_eV": 3.6, "gap_is_direct": false, "least_direct_gap_eV": 3.79, "density_g_per_cm3": 5.77, "volume_Å3_per_atom": 13.69, "magnetic_order": "none", "formation_energy_with_spin_orbit_eV_per_atom": -2.725, "band_gap_with_spin_orbit_eV": 3.44, "least_direct_gap_with_spin_orbit_eV": 3.68, "dimensions_of_bonding": 3, "is_polar": false, "nearest_neighbours_Å": {"Zn–F": 1.92, "Hg–F": 2.39, "Sr–F": 2.45}, "neighbours": {"Sr": "8 F (4 at 2.45 and 4 at 2.49 Å) [SrF₈ triangular dodecahedron]", "Hg": "8 F (4 at 2.39 and 4 at 2.43 Å) [HgF₈ triangular dodecahedron]", "Zn1": "4 F at 1.92 Å [ZnF₄ tetrahedron, angles 106 to 116°]", "Zn2": "4 F at 1.92 Å [ZnF₄ tetrahedron, angles 105 to 119°]", "F1": "1 Zn at 1.92 Å, 1 Hg at 2.43 Å and 1 Sr at 2.45 Å", "F2": "1 Zn at 1.92 Å, 1 Hg at 2.39 Å and 1 Sr at 2.49 Å"}, "shortest_distances_of_other_pairs_Å": {"Sr–Zn": 3.8, "Hg–Zn": 3.8, "Sr–Hg": 3.91, "Zn–Zn": 3.91}, "lowest_mixture_of_other_formulas": [{"formula": "ZnF2", "space_group": "P4_2/mnm", "share_of_atoms": 0.5, "formation_energy_eV_per_atom": -2.591, "structure_is_from": "the Materials Project"}, {"formula": "HgF2", "space_group": "Fm-3m", "share_of_atoms": 0.25, "formation_energy_eV_per_atom": -1.614, "structure_is_from": "the Materials Project"}, {"formula": "SrF2", "space_group": "Fm-3m", "share_of_atoms": 0.25, "formation_energy_eV_per_atom": -4.24, "structure_is_from": "the Materials Project"}], "energy_above_that_mixture_meV_per_atom": 27}, "notes_on_the_results": {"notes": ["Through its 8 F, Sr shares edges with 4 Hg, and corners with 8 Zn. Through its 8 F, Hg shares edges with 4 Sr, and corners with 8 Zn. Through its 4 F, each Zn shares corners with 4 Sr and 4 Hg.", "The formation energy is relative to fcc Sr (ferromagnetic in r²SCAN, unlike the real metal; the moments lower that metal by about 8 meV per Sr atom), solid Hg, hcp Zn and F₂ molecules.", "No moments survive from a start with parallel spins.", "The band gap is indirect, from a point near k = (0.04, 0.37, 0) to Γ. The least direct gap lies at Γ. Here k is in the reciprocal axes of the conventional cell."]}, "run_times": {"relaxation_and_ground_state": ["The learned potential PET-MAD, first guess at the structure, which DFT may not use (12 atoms): 12 s on 4 vCPUs (AMD EPYC).", "r²SCAN single point, 2 runs (12 atoms): 10 s (36 k-points) and 16 s (75 k-points, spin-polarised) on 4 vCPUs (Intel Xeon).", "r²SCAN relaxation (12 atoms, 75 k-points, 6 steps): 19 s on 4 vCPUs (Intel Xeon).", "r²SCAN relaxation (12 atoms, 245 k-points, 2 steps): 7 s on 16 vCPUs (Intel Xeon).", "r²SCAN single point with band energies, 3 runs (12 atoms, 75 k-points): from 13 s (bands at 13 k-points) to 25 s (bands at 81 k-points) on 4 vCPUs (Intel Xeon), summing to 52 s.", "r²SCAN+SOC single point with band energies (12 atoms, 36 k-points, bands at 10 k-points): 33 s on 4 vCPUs (Intel Xeon).", "r²SCAN+SOC single point with band energies (12 atoms, 36 k-points, with a search for the band edges over many further k-points): 16 s on 16 vCPUs (Intel Xeon).", "Together these used 16 vCPU-minutes."]}}